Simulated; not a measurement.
{"formula": "Pd6AuTe", "space_group": "Fm-3m", "property": "Mössbauer parameters", "of": {"nucleus": "197Au"}, "method": {"name": "r²SCAN", "program": "dft", "known_error": "In our tests on ten salts, and no alloy, its splittings missed the measured ones by 0.4 mm/s on average, and by as much where they were small."}, "notes": ["The parameters are for atoms at rest. They are calculated with harder PAW data than usual. Velocities are for the γ ray of 77.3 keV.", "The values leave out spin–orbit coupling."], "structure": {"cell": {"a": 8.003}, "sites": [["Pd", "24d", 0, 0.25, 0.25], ["Au", "4a", 0, 0, 0], ["Te", "4b", 0.5, 0.5, 0.5]], "relaxed_in": "r²SCAN", "starting_structure": "a calculated one, made by putting other elements into a structure from the Materials Project or the Crystallography Open Database and relaxing it with the learned potential PET-OMat"}, "values": {"sites": {"Au": {"isomer_shift_mm_per_s": null, "quadrupole_splitting_mm_per_s": 0}}}, "ground_state": {"method": "r²SCAN", "program": "dft", "energy_above_hull_meV_per_atom": 34, "magnetic_order": "none"}, "notes_on_the_results": {"notes": ["At Au the isomer shift comes out as +0.96 mm/s.", "By Löwdin's projections, Au's d orbitals hold 9.72 electrons. These counts move charge from anions to cations, so they compare only between sites with like neighbours, and to about 0.03 electron.", "The isomer shift is against a source in Pt, from the density at the nucleus by a straight line that is fitted to the measured shifts of 12 sites. It misses those by nearly a fifth of their range, so the shift isn't given as a value."]}, "run_times": {"this_property": ["r²SCAN single point with electric field gradients, 2 runs (8 atoms, 800 eV cutoff): 28 s (11×11×11 k-mesh) and 48 s (15×15×15 k-mesh) on 4 vCPUs (AMD EPYC).", "r²SCAN single point (8 atoms, 9×9×9 k-mesh): 14 s on 4 vCPUs (AMD EPYC).", "Together these used 6.0 vCPU-minutes."]}}